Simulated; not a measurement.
{"formula": "Rb2UCl5", "space_group": "Pnma", "property": "a calculation that gave no result", "of": {"calculation": "the phonons' Boltzmann equation", "settings": {"functional": "r2SCAN+U", "temperature": 300, "grain": 100}}, "method": {"name": "the phonons' Boltzmann equation, for the crystal as relaxed in r²SCAN+U (U = 1 eV on uranium)", "program": "dft"}, "notes": ["The remaining notes are on the crystal's structure and ground state.", "The ground state's moments on uranium are the spins alone, without the orbital moments that spin–orbit coupling brings. The real moments on uranium, and their order, may be quite different, or they may vanish.", "In our tests on UO₂, CeO₂ and CeF₃, the gap in r²SCAN+U was about 1 to 3 eV too narrow (against the measured gaps in Chen and Kaltsoyannis, J. Phys. Chem. C 126, 11426, 2022; Lukens et al., Chemical Science, 2023; and Itoh et al., Journal of Luminescence, 2009).", "With spin–orbit coupling a gap in r²SCAN+U is usually too narrow, so it needn't be nearer the real one than the gap without.", "r²SCAN+U can choose the wrong magnetic order, or give one to a crystal that really has none."], "caution": "The crystal's structure or ground state is in some doubt; see the notes after the results.", "structure": {"cell": {"a": 13.232, "b": 9.002, "c": 8.231}, "sites": [["Rb", "8d", 0.1711, 0.0058, 0.0532], ["U", "4c", 0.0039, 0.25, 0.5714], ["Cl", "4c", 0.0089, 0.25, 0.9142], ["Cl", "4c", 0.1781, 0.25, 0.3779], ["Cl", "4c", 0.2991, 0.25, 0.8399], ["Cl", "8d", 0.0763, 0.5419, 0.6614]], "relaxed_in": "r²SCAN+U (U = 1 eV on uranium)", "starting_structure": "a calculated one from the Materials Project"}, "ground_state": {"method": "r²SCAN+U", "program": "dft", "energy_above_hull_meV_per_atom": 0, "magnetic_order": "ferromagnetic", "kind_of_order_is_decided_in_this_method": false}, "notes_on_the_results": {"notes": ["It was stopped before it finished.", "The remaining notes are on the crystal's structure and ground state.", "The magnetic order is undecided, since the lowest states are too close to rank with confidence.", "The ground state's band edges weren't searched for again with spin–orbit coupling, so its gap with that may be too wide."]}, "run_times": {"this_calculation": ["PBEsol+U single point, 2 runs (32 atoms, 12 k-points, spin-polarised): 57 s to 2.0 min each on 4 vCPUs (AMD EPYC).", "PBEsol+U single point (32 atoms, 54 k-points, spin-polarised): 64 s on 16 vCPUs (AMD EPYC).", "Drawing of randomly displaced supercells: 2 s on 4 vCPUs (AMD EPYC).", "PBEsol+U search for the lowest filling of the orbitals (32 atoms, 4 k-points, spin-polarised, light settings): 51 s on 4 vCPUs (AMD EPYC).", "PBEsol+U relaxation (32 atoms, 12 k-points, spin-polarised, 5 steps): 1.9 min on 16 vCPUs (AMD EPYC).", "r²SCAN+U single point, 40 runs (1 k-point, spin-polarised): from 14 min (96 atoms) to 2.5 h (160 atoms) on 16 vCPUs, summing to 33 h.", "r²SCAN+U single point, 8 runs (spin-polarised): from 48 min (96 atoms, 4 k-points) to 3.6 h (160 atoms, 2 k-points) on 32 vCPUs, summing to 15 h.", "r²SCAN+U single point, with its SCF unconverged, 26 runs (spin-polarised): from 16 min (160 atoms, 1 k-point) to 72 min (160 atoms, 2 k-points) on 16 vCPUs (AMD EPYC), summing to 13 h.", "PBEsol+U single point with band energies, 3 runs (32 atoms, 54 k-points, spin-polarised): from 57 s (bands at 7 k-points) to 2.0 min (bands at 49 k-points) on 16 vCPUs (AMD EPYC), summing to 3.9 min.", "PBEsol+U DFPT permittivity and Born charges with their ground state (32 atoms, 12 k-points, 48-point k-mesh for the field's response in a reduced basis, spin-polarised): 12 min on 16 vCPUs (AMD EPYC).", "Together these used 1226 vCPU-hours."]}}